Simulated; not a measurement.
{"formula": "NbCoRhIr", "space_group": "Pmmm", "property": "Bader charges", "method": {"name": "r²SCAN, with Bader's analysis of the density", "program": "our DFT code", "known_error": "In our tests on over 100 crystals, our DFT code's and VASP's mean charges of an element differed by 0.01 e in the median, and by about 0.3 e at most, in perchlorates, where our DFT code's match a calculation with all the electrons."}, "notes": ["A Bader charge is not an oxidation state: in a salt it's usually smaller, and in an alloy it also counts how the atoms share the space.", "Our own script averages the atoms' charges, and gives any maximum of the density on a bond between two like atoms of a non-metal or metalloid to those atoms.", "Electrons between the atoms, as in an electride, count as an atom's unless the density has a maximum there.", "The values leave out spin–orbit coupling.", "The remaining notes are on the crystal's structure and ground state.", "r²SCAN puts the magnetic metals Cr, Fe and Co too low in energy beside many of their compounds, so one that has been made can seem unstable, most of all where that element is among its competing phases.", "r²SCAN can give a metal moments that are too large, or that the real one lacks, and can choose the wrong order."], "values": {"mean_charges_e": {"Nb": 1.49, "Co": 0.11, "Rh": -0.61, "Ir": -0.99}, "mean_basin_volumes_Å3": {"Nb": 11.7, "Co": 11.1, "Rh": 15.4, "Ir": 17.8}}, "structure": {"cell": {"a": 3.721, "b": 3.905, "c": 3.855}, "sites": [["Nb", "1a", 0, 0, 0], ["Co", "1g", 0, 0.5, 0.5], ["Rh", "1d", 0.5, 0, 0.5], ["Ir", "1f", 0.5, 0.5, 0]], "relaxed_in": "r²SCAN", "starting_structure": "a calculated one from the Alexandria database"}, "ground_state": {"method": "r²SCAN", "program": "our DFT code", "energy_above_hull_meV_per_atom": 22, "magnetic_order": "antiferromagnetic"}, "run_times": {"this_property": ["Our DFT code, r²SCAN single point with Bader charges (8 atoms, 800 k-points, spin-polarised): 49 s on 16 vCPUs (AMD EPYC)."]}}